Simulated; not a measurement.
{"formula": "Ba3Lu4O9", "space_group": "R3", "property": "point defect", "of": {"defect": "La on Ba's site", "site": ["Ba", "3a", 0, 0, 0]}, "method": {"name": "HSE06 supercell at one k-point, with the atoms relaxed from where r²SCAN left them after a search in PBEsol, and corrected for its size, with r²SCAN's changes of energy in a larger supercell of 176 atoms", "program": "VASP 6.6.1, with our DFT code for the band gap and the permittivities, and pydefect 0.10.1 for the correction", "known_error": "Twenty donors' levels were 0.13 eV from measured ones on average, but the eight deeper than 0.1 eV were 0.3 off and the worst 1.2; those tests had no larger supercell and no relaxation in the hybrid."}, "notes": ["Where La has a partly filled d or f shell, its levels are less sure, since its starting structures and spins come from semilocal functionals, and a hybrid too can misplace such a shell.", "Only the nearest neighbours are listed, so longer bonds may be left out. An element's sites are numbered in the order in which the structure lists them.", "The remaining notes are on the crystal's structure and ground state.", "The gap in r²SCAN is typically 20 to 30% too narrow, by our tests."], "caution": "Some of these results are doubtful; see the notes after them.", "structure": {"cell": {"a": 5.999, "c": 24.866}, "sites": [["Ba", "3a", 0, 0, 0], ["Ba", "3a", 0, 0, 0.1617], ["Ba", "3a", 0, 0, 0.5829], ["Lu", "3a", 0, 0, 0.2987], ["Lu", "3a", 0, 0, 0.4233], ["Lu", "3a", 0, 0, 0.7373], ["Lu", "3a", 0, 0, 0.8623], ["O", "9b", 0.0009, 0.5412, 0.5808], ["O", "9b", 0.0137, 0.443, 0.0247], ["O", "9b", 0.1134, 0.7646, 0.4683]], "relaxed_in": "r²SCAN", "starting_structure": "a calculated one from the Materials Project"}, "values": {"host_band_gap_eV": 5.09, "stable_charges": null, "transition_levels": [{"charges": "+1/0", "above_valence_band_eV": null, "below_conduction_band_eV": null}]}, "ground_state": {"method": "r²SCAN", "program": "our DFT code", "energy_above_hull_meV_per_atom": 0, "magnetic_order": "none"}, "notes_on_the_results": {"notes": ["Charges from +1 to −1 were calculated, in a supercell of 64 atoms whose images lie 10.8 Å apart. There, at one mean-value k-point, away from Γ, VASP relaxed 46 defect structures with PBEsol, and then, with r²SCAN, the best at each charge that the defect held. A relaxation stops, often at its first step in the second functional, once it is predicted to gain under 4 meV more in the first or 8 meV in the second, and that gain is counted. One that runs out of steps may have up to 50 meV left. The size correction (after Kumagai and Oba) uses a static permittivity of 19 to 45 by axis. Each of three sites of Ba had its own search through the charges. The numbers here are for the site Ba1, on which the defect costs least in r²SCAN, to within 0.05 eV, at a charge of 0.", "VASP then relaxed the perfect cell and four of the defect's structures in HSE06, on the same lattice. The perfect cell's atoms moved by up to 0.03 Å, which gained 0.03 eV, and the defect's structures were given the same moves beforehand. The valence-band top is the perfect cell's highest level, moved by r²SCAN's step from its k-point to the true top. The gap of 5.09 eV is HSE06's by our DFT code on r²SCAN's structure, plus the 0.10 eV by which relaxing widened it at the cell's k-point.", "The study in r²SCAN has these doubts. At a charge of 0 the electron settles on La, whose empty 4f levels r²SCAN puts too low, so that charge's energy and levels aren't settled. The hybrid started only from its structures, so a level beside a charge of 0 isn't settled here either.", "With r²SCAN, VASP also relaxed the states that are stable or nearly so in a larger supercell, of 176 atoms whose images lie 15.0 Å apart, and corrected them likewise. That changed their energies by −0.04 eV at +1 and −0.04 eV at 0. HSE06 wasn't run in that cell, and its energies at those charges are given the same changes.", "As the Fermi level rises through the gap, the defect's charge seems to go from +1 to 0. (+1/0) isn't settled, and came out 4.54 eV above the valence-band top and 0.55 eV below the conduction-band bottom. No negative state was found to be stable in the gap (but no starting structure put a second electron into the first one's distortion).", "Counting from the valence-band top, the study from r²SCAN's energies, in HSE06's gap of 4.99 eV on r²SCAN's structure, has (+1/0) at 4.23 eV. That study's energy at a charge of 0 isn't plain r²SCAN's, whose self-interaction tends to spread a carrier. The trapped electron's energy is taken from its orbital, as calculated in the same structure without that carrier. Not all of that study's levels are settled.", "At a charge of +1, it has 6 O at 2.45 to 2.48 Å, where Ba had 6 O at 2.67 to 2.74 Å. At a charge of 0, with one unpaired electron and 62% of the atoms' spin on one La and one Ba, it has 6 O at 2.54 Å, where Ba had 6 O at 2.67 to 2.74 Å.", "The defect's own relaxation in HSE06 gained 0.01 eV at +1, 0.02 eV at 0 and 0.02 eV at −1. With self-interaction taken out, the study in r²SCAN traps an electron 0.77 eV from the conduction-band bottom, at a charge of 0. Methods can differ by half an eV or more on such a carrier, even on one structure.", "The following capture's numbers are only for information, and aren't settled, since its level isn't. At a charge of 0 the defect can capture a hole from the valence-band top, which frees 4.54 eV. The atoms then move, by 3.9 amu^½ Å in mass-weighted distance, and give 0.90 eV to phonons, so the emission peaks at 3.64 eV. Of that relaxation, 0.36 eV is the correction for the cell's size, mostly for the ions' polarisation beyond it. The motion and its forces are only those within the cell. By the forces that set off that motion, the phonons' mean energy is 42 meV, and so the Huang–Rhys factor is 21. That makes the band 0.46 eV wide at half its height in the cold, and 0.56 eV at 300 K. The two states' parabolas cross 3.7 eV up, which is the classical barrier to capture without light. Any error in HSE06's gap passes into these energies.", "The levels on the other sites are only for information, and are from r²SCAN's energies in the first supercell, counted from HSE06's valence-band top. On Ba2 it costs 0.17 eV more in mid-gap, and has (+1/0) at 4.23 eV. On Ba3 it costs 0.92 eV more in mid-gap, and has (+1/0) at 4.09 eV, though that isn't settled. On Ba3 the levels aren't settled, since at a charge of −2 and −3 the whole cell rearranged. Started from the same rearrangement, the perfect supercell gains nothing that matters in PBEsol, so the rearrangement is the defect's own, and reaches too far for this cell. So a lower state on another site may have been missed.", "HSE06 often makes so wide a gap too narrow, by a few tenths of an eV or, in the widest, by over 2 eV, so levels may lie further from one edge or both than is given, and one just inside the true gap may be missed."]}, "run_times": {"this_property": ["Our DFT code, r²SCAN single point (16 atoms, 49 k-points): 20 s on 4 vCPUs (Intel Xeon Platinum 8124M).", "Our DFT code, HSE06 single point with band energies (16 atoms, 25 k-points, bands at 5 k-points): 68 s on 16 vCPUs (AMD EPYC).", "Our DFT code, r²SCAN single point with band energies (16 atoms, 81 k-points, bands at 4 k-points): 38 s on 4 vCPUs (Intel Xeon Platinum 8175M).", "Our DFT code, r²SCAN DFPT Γ-point phonons, permittivity and Born charges with their ground state (16 atoms, 49 k-points, further k-points of its own for the field's response): 44 s on 16 vCPUs (AMD EPYC).", "pydefect, finite-size charge corrections, 66 runs: 2 to 5 s each on 4 vCPUs, summing to 2.9 min.", "Its runs, timed or not, include those on the perfect crystal, and the semilocal search for the defect's structures."]}}